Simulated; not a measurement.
{"formula": "(C8H14N2)Br2", "space_group": "P-1", "property": "lattice thermal conductivity", "of": {"temperature_K": 600}, "method": {"name": "the phonons' Boltzmann equation with three-phonon, four-phonon and isotope scattering, and wave-like tunnelling between branches, on forces from r²SCAN+rVV10", "program": "The DFT code, phono3py 4.13 and FourPhonon 1.3, with our own scripts for the force constants", "known_error": "In our tests near 300 K, some in PBEsol, crystals that were too anharmonic for this method or had imaginary modes came out at 0.3 to 4 times the measured value."}, "notes": ["Wavevectors q are in the reciprocal axes of the conventional cell.", "The remaining notes are on the crystal's structure and ground state.", "In a crystal of molecules, the gap in r²SCAN+rVV10 was typically 35 to 45% narrower than by G₀W₀ in our tests."], "caution": "Some of these results are doubtful; see the notes after them.", "values": {"conductivity_W_per_m_K": null}, "structure": {"cell": {"a": 4.304, "b": 5.945, "c": 10.347, "alpha": 101.61, "beta": 100.13, "gamma": 96.54}, "sites": [["C", "2i", 0.039, 0.2371, 0.0553], ["C", "2i", 0.1193, 0.9189, 0.8848], ["C", "2i", 0.1573, 0.1566, 0.9409], ["C", "2i", 0.2499, 0.8344, 0.7617], ["H", "2i", 0.0863, 0.0274, 0.3635], ["H", "2i", 0.0733, 0.4218, 0.1003], ["H", "2i", 0.1195, 0.791, 0.5518], ["H", "2i", 0.1688, 0.3175, 0.3798], ["H", "2i", 0.2824, 0.278, 0.8946], ["H", "2i", 0.3117, 0.6603, 0.7563], ["H", "2i", 0.4585, 0.9547, 0.7593], ["N", "2i", -0.0121, 0.1788, 0.3651], ["Br", "2i", 0.3658, 0.7027, 0.3707]], "relaxed_in": "r²SCAN+rVV10", "starting_structure": "a measured one from the Crystallography Open Database"}, "ground_state": {"method": "r²SCAN+rVV10", "program": "dft", "energy_above_hull_meV_per_atom": 109, "magnetic_order": "none"}, "notes_on_the_results": {"notes": ["The conductivity isn't settled, since the calculation gives its phonons a mean width of 35.7% of their frequencies, counting none as over 100%, which is too wide for the method, whose limit is 8%. That width may be the method's error, since the crystal has stiff bonds, with phonons up to 3225 cm⁻¹, and where such bonds swing, as in a molecular ion, this method can overstate four-phonon scattering. Without four-phonon scattering, whose calculated rates are unsure once they are so high, the mean width would be 4.3%. The fitted force constants give no imaginary phonon.", "Much of the heat would pass by tunnelling between modes, which this method overestimates in a crystal of weakly bound layers, chains or molecules. The solution itself came to 2.56 W/(m K), as a mean over directions. That and the figures below may be far off, and count as no values. In our tests, crystals that were too anharmonic mostly came out at 0.4 to 0.9 times their measured conductivities, but CuI at 4 times. The force constants were fitted to the forces in 142 randomly displaced supercells, with Born charges found by perturbation theory with r²SCAN.", "By direction, the solution came to 2.24 W/(m K) along a, 3.75 along b and 1.83 along c, and its principal values are 1.15, 2.37 and 4.17. The lowest lies 34° from the normal to a and b. The lowest isn't settled, since much of it is tunnelling between modes, which this method overestimates across weakly bound layers or chains. The middle principal value, 2.37, may be too high, since 94% of it is tunnelling between modes, which this method overestimates across weakly bound chains or molecules.", "The heat capacity is 2.45 MJ/(m³ K). In displacements as large as classical thermal motion's, the cubic forces are 17% of the harmonic ones. The strongest bonds set that figure, which says little of a loosely held atom. Over all the modes, most of which carry little heat, the phonons' widths are on average 35.7% of their frequencies, and would be 4.3% without four-phonon scattering. Four-phonon collisions make 58% of the scattering of those that carry the heat.", "Half of the heat is carried by phonons below 35 cm⁻¹, and nine tenths below 100, in a spectrum that reaches 3225 and whose widest gap runs from 1656 to 3056. Half is carried by free paths of over 1.5 nm, in modes that hold 0.57% of the heat capacity. Half is carried by phonons that are faster than 1.7 km/s, and half by those that live longer than 0.91 ps. These medians follow whichever modes still carry the heat, so more scattering can raise them.", "By frequency, in steps of 20 cm⁻¹ from zero, the shares of the heat are 10, 47, 16, 11, 6, 3, 1, 0, 1 and 0%, with 5% above 200. By branch, counted from the lowest at each wavevector, the first 6 carry 18, 32, 22, 3, 5 and 5%, and the other 72 together 16%.", "These are the 8 modes with the largest shares of the heat on this mesh of 189 wavevectors, each with its number of equivalent wavevectors, its frequency, speed and lifetime, and their joint share: branch 3 at q = (0, 1/7, 0), ×2, 31 cm⁻¹, 3.5 km/s, 3.7 ps, 12.1%; branch 2 at q = (0, 1/7, 0), ×2, 19 cm⁻¹, 2.2 km/s, 4.7 ps, 6.1%; branch 2 at q = (1/9, −1/7, 0), ×2, 27 cm⁻¹, 2.5 km/s, 3.1 ps, 5.2%; branch 1 at q = (1/9, 0, −1/3), ×2, 22 cm⁻¹, 2.0 km/s, 2.8 ps, 3.8%; branch 2 at q = (1/9, 1/7, 0), ×2, 28 cm⁻¹, 2.0 km/s, 2.5 ps, 2.5%; branch 2 at q = (0, 0, 1/3), ×2, 25 cm⁻¹, 2.1 km/s, 1.4 ps, 2.4%; branch 3 at q = (1/9, −1/7, 0), ×2, 37 cm⁻¹, 2.8 km/s, 0.97 ps, 2.0%; branch 1 at q = (0, 1/7, 0), ×2, 12 cm⁻¹, 1.6 km/s, 2.5 ps, 1.7%. The modes nearest Γ also stand for the longer waves that the mesh misses, so their shares, and those of the lowest frequencies, depend on the mesh. The four-phonon rates are sampled at random, so the lifetime and share of a mode that is scattered mostly that way can be far off.", "It would be 12% higher without four-phonon scattering, the same with one isotope of each element, and the same by relaxation times, which treat every collision as resisting the flow. Tunnelling between modes gives 96% of it, or 2.5 W/(m K), which is left out of the shares of the heat above. In grains of 100 nm, whose walls scatter every phonon, it is 2.56 W/(m K), or 100% as much. That includes 2.5 W/(m K) of tunnelling, which was calculated again with the walls' scattering added to the modes' widths. Of the heat in those grains, tunnelling aside, half is carried below 37 cm⁻¹ and nine tenths below 102, and the lowest three branches carry 71%. Tunnelling isn't calculated again for the mean values without four-phonon scattering and with one isotope of each element, but is held at 2.5 W/(m K).", "By the fitted force constants, the lowest optical mode at Γ is 63 cm⁻¹, with 88% of its kinetic energy on Br; and the lowest mode of the waves that double the cell, at q = (0, 0, 1/2), is 25 cm⁻¹, with 70% of its kinetic energy on Br, 13% on C and 12% on N. Under 40 cm⁻¹ the fit can be off by tens of cm⁻¹, and can hide a weak instability. A mode can be low because its atoms are heavy, so these shares needn't show which atom is held most loosely.", "At 600 K its phonons are strongly damped. Heat then also shifts their frequencies, which is left out, and can change the value by a third or more. The widths and the four-phonon share may be too high, and the conductivity too low, since the crystal has stiff bonds, with phonons up to 3225 cm⁻¹, and where such bonds swing, as in a molecular ion, this method can overstate four-phonon scattering. Hydrogen's zero-point motion is large, and its effect on the force constants is left out. In our test, r²SCAN gave LiH 1.5 times its measured conductivity, and NaH 3 times a pressed pellet's.", "In its harmonic spectrum, by frozen waves, a mode at Γ or on the zone's boundary is too soft, beside the calculation's noise, to be sure of its frequency or that it's real.", "The remaining notes are on the crystal's structure and ground state.", "Its volume ends 5% smaller than in the measured structure from which it began. The calculation leaves out thermal and zero-point expansion."]}, "run_times": {"this_property": ["Drawing of randomly displaced supercells: 6 s on 4 vCPUs (AMD EPYC).", "r²SCAN+rVV10 single point, 146 runs: from 5 s (130 atoms, 2 k-points) to 21 s (130 atoms, 4 k-points) on 16 vCPUs (Intel Xeon), summing to 26 min.", "r²SCAN DFPT permittivity and Born charges with their ground state (26 atoms, 40 k-points, further k-points of its own for the field's response): 20 s on 16 vCPUs (Intel Xeon).", "phono3py and FourPhonon, phonon Boltzmann transport with three-phonon scattering and randomly sampled four-phonon processes, after a fit of force constants to given forces (26 atoms, 189 three-phonon q-points): 27 min on 16 vCPUs (AMD EPYC).", "Together these used 14 vCPU-hours."]}}